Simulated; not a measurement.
{"formula": "Tl3Mn2HfSe6", "space_group": "C2/m", "property": "Bader charges", "method": {"name": "r²SCAN+rVV10, with Bader's analysis of the density", "program": "our DFT code", "known_error": "In our tests on over 100 crystals, our DFT code's and VASP's mean charges of an element differed by 0.01 e in the median, and by about 0.3 e at most, in perchlorates, where our DFT code's match a calculation with all the electrons."}, "notes": ["A Bader charge is not an oxidation state: in a salt it's usually smaller, and in an alloy it also counts how the atoms share the space.", "Our own script averages the atoms' charges, and gives any maximum of the density on a bond between two like atoms of a non-metal or metalloid to those atoms.", "Electrons between the atoms, as in an electride, count as an atom's unless the density has a maximum there.", "The values leave out spin–orbit coupling.", "The remaining notes are on the crystal's structure and ground state.", "Without a U, r²SCAN+rVV10 can turn an insulating sulfide or selenide with moments into a metal, as r²SCAN did GaV₄S₈ in our tests, though most such metals had no gap in HSE06 either.", "r²SCAN+rVV10 can give a metal moments that are too large, or that the real one lacks, and can choose the wrong order."], "structure": {"cell": {"a": 6.73, "b": 11.673, "c": 7.846, "beta": 106.51}, "sites": [["Tl", "2a", 0, 0, 0], ["Tl", "4g", 0, 0.3356, 0], ["Mn", "4h", 0, 0.167, 0.5], ["Hf", "2d", 0, 0.5, 0.5], ["Se", "4i", 0.2314, 0, 0.6945], ["Se", "8j", 0.2315, 0.3333, 0.6946]], "relaxed_in": "r²SCAN+rVV10", "starting_structure": "a calculated one from the Alexandria database"}, "values": {"mean_charges_e": {"Tl": 0.55, "Mn": 1.2, "Hf": 2.1, "Se": -1.02}, "mean_basin_volumes_Å3": {"Tl": 28.0, "Mn": 12.2, "Hf": 13.4, "Se": 28.9}}, "ground_state": {"method": "r²SCAN+rVV10", "program": "our DFT code", "energy_above_hull_meV_per_atom": 16, "magnetic_order": "ferromagnetic"}, "notes_on_the_results": {"notes": ["The remaining notes are on the crystal's structure and ground state.", "The ground state's Fermi level lies about 0.6 eV below a gap of about 0.6 eV, with 1 hole between them for every 12 atoms."]}, "run_times": {"this_property": ["Our DFT code, r²SCAN+rVV10 single point with Bader charges (12 atoms, 384 k-points, spin-polarised): 6.1 min on 16 vCPUs (Intel Xeon)."]}}